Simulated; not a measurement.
{"formula": "CuAu4Zn5", "space_group": "P4/mmm", "property": "Bader charges", "method": {"name": "r²SCAN, with Bader's analysis of the density", "program": "our DFT code", "known_error": "In our tests on over 100 crystals, our DFT code's and VASP's mean charges of an element differed by 0.01 e in the median, and by about 0.3 e at most, in perchlorates, where our DFT code's match a calculation with all the electrons."}, "notes": ["Sites are numbered by element in the order of the structure's list, and are given only where an element's atoms differ by 0.05 e or more.", "A Bader charge is not an oxidation state: in a salt it's usually smaller, and in an alloy it also counts how the atoms share the space.", "Our own script averages the atoms' charges, and gives any maximum of the density on a bond between two like atoms of a non-metal or metalloid to those atoms.", "Electrons between the atoms, as in an electride, count as an atom's unless the density has a maximum there.", "The values leave out spin–orbit coupling."], "values": {"mean_charges_e": {"Cu": -0.08, "Au": -0.64, "Zn": 0.53}, "charges_of_unlike_sites_e": {"Zn1": 0.63, "Zn2": 0.39, "Zn3": 0.62}, "mean_basin_volumes_Å3": {"Cu": 12.9, "Au": 19.9, "Zn": 11.5}}, "structure": {"cell": {"a": 3.138, "c": 15.232}, "sites": [["Cu", "1a", 0, 0, 0], ["Au", "2g", 0, 0, 0.1881], ["Au", "2g", 0, 0, 0.3961], ["Zn", "1d", 0.5, 0.5, 0.5], ["Zn", "2h", 0.5, 0.5, 0.0861], ["Zn", "2h", 0.5, 0.5, 0.2927]], "relaxed_in": "r²SCAN", "starting_structure": "a calculated one from the Alexandria database"}, "ground_state": {"method": "r²SCAN", "program": "our DFT code", "energy_above_hull_meV_per_atom": 15, "magnetic_order": "none"}, "run_times": {"this_property": ["Our DFT code, r²SCAN single point with Bader charges (10 atoms, 576 k-points): 30 s on 4 vCPUs (AMD EPYC)."]}}